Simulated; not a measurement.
{"formula": "NiTeO2", "space_group": "P1", "property": "band gap", "method": {"name": "HSE06, without phonons or spin–orbit coupling, but for the values that name the coupling", "program": "dft", "known_error": "In our tests on 44 magnetic insulators of 3d metals, HSE06 missed the measured gap, mostly an edge of absorption, by 0.7 eV on average, and was usually too wide."}, "notes": ["Whether the gap is direct is judged in the zone of the magnetic cell, which is twice as large as the crystal's primitive cell and folds its bands.", "That is with the moments along c, and is only an estimate, since a magnet's band edges may be other states in the two methods.", "The remaining notes are on the crystal's structure and ground state.", "r²SCAN+U can choose the wrong magnetic order, or give one to a crystal that really has none."], "caution": "The crystal's structure or ground state is in some doubt; see the notes after the results.", "values": {"band_gap_eV": 2.47, "gap_type": "indirect", "least_direct_gap_eV": 2.72, "band_gap_with_spin_orbit_eV": 2.42, "sizes_of_the_largest_moments_within_atomic_spheres_μB": {"Ni": 1.63}}, "structure": {"cell": {"a": 4.835, "b": 5.254, "c": 5.589, "alpha": 71.31, "beta": 82.61, "gamma": 83.16}, "sites": [["Ni", "1a", 0, 0, 0], ["Ni", "1a", 0.0991, 0.7383, 0.5515], ["Te", "1a", 0.3073, 0.4176, 0.0974], ["Te", "1a", 0.6526, 0.0532, 0.652], ["O", "1a", 0.0189, 0.6035, 0.2592], ["O", "1a", 0.089, 0.3988, 0.8409], ["O", "1a", 0.1999, 0.0575, 0.2625], ["O", "1a", 0.3121, 0.8461, 0.7969]], "relaxed_in": "r²SCAN+U (U = 2.4 eV on Ni)", "starting_structure": "a calculated one from the Alexandria database"}, "ground_state": {"method": "r²SCAN+U", "program": "dft", "energy_above_hull_meV_per_atom": 215, "band_gap_eV": 1.73, "band_gap_with_spin_orbit_eV": 1.68, "magnetic_order": "antiferromagnetic"}, "notes_on_the_results": {"notes": ["The gap with spin–orbit coupling is HSE06's, less the 0.05 eV that the coupling takes from the gap in r²SCAN+U on this structure.", "The remaining notes are on the crystal's structure and ground state.", "One compound that might be among its lowest competing phases, Ni₂₃Te₄₂ (from the Materials Project, space group P-1, with 65 atoms in its primitive cell), went uncalculated, so the energy above the hull may be too low."]}, "run_times": {"this_property": ["HSE06 single point with band energies (16 atoms, 32 k-points, bands at 9 k-points, spin-polarised): 1.7 min on 16 vCPUs (AMD EPYC)."]}}